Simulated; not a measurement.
{"formula": "Li2SrGeS4", "space_group": "I-42m", "property": "point defect", "of": {"defect": "F on S's site"}, "method": {"name": "HSE06 supercell at one k-point, with the atoms held where r²SCAN left them after a search in PBEsol, and corrected for its size", "program": "VASP 6.6.1, with our DFT code for the band gap and the permittivities, and pydefect 0.10.1 for the correction"}, "notes": ["Charges from +1 to −1 were calculated, in a supercell of 48 atoms whose images lie 10.2 Å apart. There, at one mean-value k-point, away from Γ, VASP relaxed twelve defect structures with PBEsol, and then, with r²SCAN, the best at each charge that the defect held. A relaxation stops, often at its first step in the second functional, once it is predicted to gain under 4 meV more in the first or 8 meV in the second, and that gain is counted. One that runs out of steps may have up to 50 meV left. The size correction (after Kumagai and Oba) uses a static permittivity of 8.7 to 9.9 by axis.", "Only the nearest neighbours are listed, so longer bonds may be left out.", "The remaining notes are on the crystal's structure and ground state.", "The gap in r²SCAN is typically 20 to 30% too narrow, by our tests."], "caution": "Some of these results are doubtful; see the notes after them.", "values": {"host_band_gap_eV": 3.25, "stable_charges": [1, -1], "transition_levels": [{"charges": "+1/-1", "above_valence_band_eV": 2.11, "below_conduction_band_eV": 1.14}]}, "structure": {"cell": {"a": 6.56, "c": 7.822}, "sites": [["Li", "4d", 0, 0.5, 0.25], ["Sr", "2a", 0, 0, 0], ["Ge", "2b", 0, 0, 0.5], ["S", "8i", 0.1959, 0.1959, 0.3379]], "relaxed_in": "r²SCAN", "starting_structure": "a measured one from the Crystallography Open Database"}, "ground_state": {"method": "r²SCAN", "program": "our DFT code", "energy_above_hull_meV_per_atom": 0, "magnetic_order": "none"}, "notes_on_the_results": {"notes": ["VASP then ran HSE06 on three of the defect's structures and on the perfect cell, with the atoms held. Those are the states that were stable in r²SCAN or might become so, and the hybrid hasn't tested any other charge. The valence-band top is the perfect cell's highest level, moved by r²SCAN's step from its k-point to the true top, and the gap of 3.2 eV is HSE06's by our DFT code.", "As the Fermi level rises through the gap, the defect's charge goes from +1 to −1. (+1/−1) lies 2.11 eV above the valence-band top and 1.14 eV below the conduction-band bottom. It takes more than one electron at once (negative U), and there the charge 0 lies 0.17 eV higher.", "Counting from the valence-band top, the study from r²SCAN's energies, in the same gap, has (+1/−1) at 2.04 eV.", "At a charge of +1, it has 1 Ge at 1.88 Å and 1 Li at 2.64 Å, where S had 1 Ge at 2.22 Å, 2 Li at 2.47 Å and 1 Sr at 3.09 Å (of which 1 Li is now 2.69 Å away and 1 Sr is now 3.72 Å away), and lies 0.5 Å off the site. At a charge of −1, it has 2 Li at 1.93 Å and 1 Sr at 2.33 Å, where S had 1 Ge at 2.22 Å, 2 Li at 2.47 Å and 1 Sr at 3.09 Å (of which 1 Ge is now 2.78 Å away), and lies 1.0 Å off the site.", "HSE06 often makes so wide a gap too narrow, by a few tenths of an eV or, in the widest, by over 2 eV, so levels may lie further from one edge or both than is given, and one just inside the true gap may be missed."], "on_the_method": {"known_error": "Twenty donors' levels were 0.13 eV from measured ones on average, but the eight deeper than 0.1 eV were 0.3 off and the worst 1.2."}}, "run_times": {"this_property": ["Our DFT code, r²SCAN single point (8 atoms, 75 k-points): 6 s on 4 vCPUs (Intel Xeon).", "Our DFT code, HSE06 single point with band energies (8 atoms, 75 k-points, bands at 3 k-points): 24 s on 16 vCPUs (AMD EPYC).", "Our DFT code, r²SCAN single point with band energies (8 atoms, 5×5×5 k-mesh, bands at 4 k-points): 5 s on 4 vCPUs (Intel Xeon).", "Our DFT code, r²SCAN DFPT Γ-point phonons, permittivity and Born charges with their ground state (8 atoms, 5×5×5 k-mesh, further k-points of its own for the field's response): 18 s on 16 vCPUs (AMD EPYC).", "pydefect, finite-size charge corrections, 12 runs: 2 to 3 s each on 4 vCPUs (AMD EPYC), summing to 28 s.", "Its runs, timed or not, include those on the perfect crystal, and the semilocal search for the defect's structures."]}}